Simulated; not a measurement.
{"formula": "Mg2Ir5GaB2", "space_group": "P4/mbm", "property": "surface energy and work function", "of": {"face": "(1 0 0)", "terminations": ["Mg, with Ir at 0.36 Å beneath it as cut", "B, with Ir at 0.51 Å beneath it as cut"]}, "method": {"name": "r²SCAN on a slab", "program": "dft", "known_error": "In our r²SCAN tests, work functions were 0.2 eV too low on average and up to 0.7 (37 faces of 16 crystals), and five elements' mean surface energies within 21% of measurement; compounds' are untested."}, "notes": ["The surface stress is rough: in our test on one face of a metal, it went from 0.8 to 1.9 N/m with the mesh and the thickness.", "The cut breaks 21.8 Mg–Ir (2.76 to 2.94 Å), 14.5 Ir–Ir (2.77 to 3.01 Å), 10.9 Mg–B (2.63 to 2.88 Å), 7.3 Ir–B (2.16 Å) and 7.3 Ir–Ga (2.58 Å) bonds per nm², for the two new faces together.", "The slab's two sides differ, so its energy and stress are their means, and any pair of numbers is in the order of the terminations.", "The slab is bare and stoichiometric. A learned potential (PET-OMat) chose its cut and starting positions, from which r²SCAN relaxed it, with its middle held. A reconstruction may have been missed, and no other thickness was tried.", "The values leave out spin–orbit coupling."], "values": {"mean_surface_energy_J_per_m2": 2.27, "work_function_eV": [4.59, 5.14], "mean_tensile_surface_stress_averaged_over_directions_N_per_m": 1.8, "outer_atoms_move_out_from_slab_middle_A": [{"Mg": -0.22}, {"B": -0.5}]}, "structure": {"cell": {"a": 9.399, "c": 2.926}, "sites": [["Mg", "4g", 0.1762, 0.6762, 0], ["Ir", "2c", 0, 0.5, 0.5], ["Ir", "8j", 0.0717, 0.2147, 0.5], ["Ga", "2a", 0, 0, 0], ["B", "4g", 0.3742, 0.8742, 0]], "relaxed_in": "r²SCAN", "starting_structure": "a calculated one from the Materials Project", "slab": {"atoms": 40, "thickness_A": 18.8, "surface_cell": {"a": 2.93, "b": 9.4, "gamma": 90.0}}}, "ground_state": {"method": "r²SCAN", "program": "dft", "energy_above_hull_meV_per_atom": 0, "magnetic_order": "none"}, "notes_on_the_results": {"notes": ["Another cut of this face gives 2.32 J/m²."]}, "run_times": {"this_property": ["The learned potential PET-OMat, first guess at the structure, which DFT may not use (20 atoms): 9 s on 4 vCPUs (AMD EPYC).", "The learned potential PET-OMat, screening and relaxations of candidate slabs, 3 runs (at most 112 atoms): from 38 s (1 face) to 3.7 min (9 faces) on 16 vCPUs (AMD EPYC), summing to 5.8 min.", "r²SCAN relaxation in a fixed cell, 5 runs (cell with vacuum): from 53 s (40 atoms, 39 k-points, 5 steps) to 4.0 min (60 atoms, 26 k-points, 7 steps) on 16 vCPUs, summing to 9.3 min.", "r²SCAN relaxation in a fixed cell (60 atoms, 26 k-points, cell with vacuum, 5 steps): 8 s on one H100 GPU.", "r²SCAN single point, 5 runs: from 36 s (20 atoms, 950 k-points) to 4.4 min (60 atoms, 57 k-points, cell with vacuum) on 16 vCPUs, summing to 10 min.", "r²SCAN single point, 2 runs: 5 s (40 atoms, 500 k-points) and 7 s (80 atoms, 50 k-points, cell with vacuum) on one H100 GPU.", "r²SCAN single point, 2 runs: 3.0 min (20 atoms, 912 k-points) and 12 min (40 atoms, 114 k-points, cell with vacuum) on 4 vCPUs (Intel Xeon Platinum 8259CL).", "r²SCAN single point (20 atoms, 798 k-points): 7.5 min on 4 vCPUs (AMD EPYC 7571).", "Together these used 8.2 vCPU-hours and 20 s of an H100.", "These runs were for 6 cuts of its faces together."]}}